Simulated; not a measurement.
{"formula": "ZnSnSbP", "space_group": "Cc", "property": "Mössbauer parameters", "of": {"nucleus": "121Sb"}, "method": {"name": "r²SCAN+rVV10", "program": "dft", "known_error": "In our tests its isomer shifts missed 16 measured ones by 0.5 mm/s on average, and its quadrupole couplings missed 83 measured ones of various elements, three of them Sb's, by 10% in the median."}, "notes": ["The parameters are for atoms at rest. Velocities are for the γ ray of 37.13 keV. The coupling is eQVzz, for the ground level's tabulated quadrupole moment Q of −543 mb (Stone, IAEA, INDC(NDS)-0833, 2021).", "The isomer shift is against InSb, from the density at the nucleus by a straight line that is fitted to the measured shifts of 16 sites. In our tests that line put InSb itself at +0.47 mm/s, and not at zero. How well it ranks similar crystals hasn't been tested.", "Spin–orbit coupling is left out, which can move the gradients at and beside Sn and Sb. In our tests it moved some heavy elements' by next to nothing, and Bi's in Bi₂Se₃ by over half.", "The remaining notes are on the crystal's structure and ground state.", "Without spin–orbit coupling, a narrow gap in r²SCAN+rVV10 of a compound of Sb, Te, Hg or Tl can be too wide as well as too narrow."], "structure": {"cell": {"a": 8.429, "b": 8.43, "c": 7.268, "beta": 125.34}, "sites": [["Zn", "4a", 0, 0.1494, 0], ["Sn", "4a", 0.0377, 0.3885, 0.5006], ["Sb", "4a", 0.1315, 0.1097, 0.7513], ["P", "4a", 0.1564, 0.3652, 0.2498]], "relaxed_in": "r²SCAN+rVV10", "starting_structure": "a calculated one from the Open Quantum Materials Database"}, "values": {"sites": {"Sb": {"isomer_shift_mm_per_s": 0.06, "quadrupole_coupling_mm_per_s": 12.12, "Vzz_1e21_V_per_m2": -27.6, "asymmetry": 0.54, "Vzz_axis": "at 36° to its shortest bond (to Zn)"}}}, "ground_state": {"method": "r²SCAN+rVV10", "program": "dft", "energy_above_hull_meV_per_atom": 24, "magnetic_order": "none"}, "notes_on_the_results": {"notes": ["By Löwdin's projections, Sb's valence shell holds 1.70 s and 3.83 p electrons, of which the p orbital along the axis of Vzz holds 1.56 electrons, and the two across it 1.13 each on average. These counts move charge from anions to cations, so they compare only between sites with like neighbours, and to about 0.03 electron. In our tests such counts followed large changes of a gradient, but not always those of about 10%. In a few test crystals an s electron was worth about −19 mm/s of shift, and a p electron +1."]}, "run_times": {"this_property": ["r²SCAN+rVV10 single point with electric field gradients (8 atoms, 200 k-points): 25 s on 4 vCPUs (AMD EPYC).", "r²SCAN+rVV10 single point (8 atoms, 200 k-points): 32 s on 4 vCPUs (AMD EPYC).", "Together these used 3.8 vCPU-minutes."]}}